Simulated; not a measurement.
{"film": "amorphous InGaZnO₄", "defect": "an oxygen vacancy", "method": "Plane-wave PAW DFT in VASP 6.6.1, with the potentials In_d, Ga_d_GW, Zn, O and H, at 450 eV, in a periodic amorphous cell of about 72 metal atoms, made self-consistent at the one k-point (¼, ¼, ¼). Each run begins with a rough one in PBEsol, which in a charged cell gives a BRMIX warning, as it starts from neutral atoms. Every run is a single point at a structure that r²SCAN relaxed in our DFT code, in a cell that a learned potential had quenched. A defect's structure is a minimum from a search about one site. It needn't be the lowest there, nor its charge the stable one. The cell has one defect for about 100 O, and a uniform background cancels any charge. Its O are matched to the perfect film's by the least movement, which also names any vacant site, and a distance from the defect is from the nearest of that site and its H. The O K edge is the absorption of X-rays by one O's 1s electron, in the dipole approximation, as the mean of three polarisations. The cell is made self-consistent, without spin, with a whole 1s electron or half of one taken from that O and from the cell, in the meta-GGA r²SCAN or LAK. With that density held, the empty levels are found at four special k-points. A line's energy is its level, plus the cost in total energy of the whole hole in the same functional, plus one constant for each method, which puts crystalline ZnO's highest peak at 537.6 eV, the median of seven published spectra, which span 1.1 eV. Lines are Gaussians, 1 eV wide at half height, and there are no vibrations or excitations of a second electron. Everything is for 528 to 548 eV. The edge is where the cross-section first reaches 0.25 Mb, the mean energy is weighted by it, and a peak is a maximum that stands out by 3% of the highest. An initial-state shift is the depth of r²SCAN's 1s level with no hole, less the mean in the perfect cell. For that, the levels of the half of the atoms that lie furthest from the defect are aligned with the perfect cell's. The O is the hydroxyl's, or at a vacancy the one within 4 Å whose level the vacancy changes most, up or down. It's compared with the O at the same site of the perfect film. A film's spectrum would be the mean over all its O. The initial-state shifts aren't corrected for the charged defect's periodic images or background. In, Ga and Zn count as bonded to O within 2.65, 2.35 and 2.5 Å, and to H within 2.45, 2.2 and 2.25, and H to O within 1.3.", "film's_making": "The film is modelled by 8 cubic, periodic and stoichiometric cells of 168 atoms, with no surface and no hydrogen of their own. A learned potential cooled each from a melt, at 10 K/ps from 1,900 to 700 K, at no pressure. r²SCAN relaxed the cells to zero pressure, though a cube keeps a shear stress of about 1 GPa, and aged them: it put a vacancy (neutral, and +2) or a proton at each O, or a hydride beside each metal atom, relaxed, undid that and relaxed again, and kept any form that was over 0.04 eV lower with no O–O or metal–metal bond. A wider search can still find lower ones. A sputtered or ALD film isn't made so, and its structure may differ.", "known_errors": "At three sites in r²SCAN with a whole hole, a 3×3×3 mesh in place of the four k-points changed the cross-section by 1% on average, and moved the edge and peaks by at most 0.1 eV, though a faint peak can come or go. No larger cell was tried, and no second code has repeated a spectrum.", "lab_check": "Six measured peaks of crystalline β-Ga₂O₃, In₂O₃ and Mg(OH)₂ were compared with our nearest ones. On the scale that we had fixed beforehand, from the highest peaks of ZnO and MgO, r²SCAN's with a whole hole were 1.0 eV off on average, or 30% of the peaks' spacing, which misses our bar of 15%. That matched different peaks of MgO, so after seeing the spectra we set the scale here on ZnO alone. On it the miss is 0.5 eV (15%) with a whole hole in either functional, which is no fresh test. Half a hole does as well on the oxides, but gives no separate first peak in the hydroxide. The heights weren't checked, and we found no measured spectrum of a film like these or of a defect.", "series": "O K edges: oxygen vacancies in amorphous InGaZnO₄", "cell": {"name": "cell 5, site 152", "atoms_with_no_defect": "In24 Ga24 Zn24 O96", "side_Å": 12.84, "film's_density_g/cm³": 5.84}, "charge": "+2", "metals_about_the_vacant_site_in_the_perfect_film": "InGaZn", "atoms_within_4_Å_of_the_defect_or_described_below,_by_their_numbers_in_this_cell,_xyz_in_Å": "the vacant site: 0.00 0.00 0.00; Ga 24: -1.90 -1.14 0.62; In 6: 1.32 -0.78 -1.93; O 124: -2.38 -0.17 -0.89; Zn 63: 1.45 0.82 2.09; O 86: 1.56 -2.14 -0.41; O 150: -0.36 0.25 -2.64; Ga 41: -1.46 1.47 -1.74; O 110: -2.01 0.15 1.93; O 146: -0.56 -2.37 1.37; O 166: 0.04 2.27 1.98; O 122: 2.13 1.27 -1.80; Ga 33: -1.76 1.99 1.71; O 155: -2.15 2.36 -0.13; Ga 39: 0.14 -3.30 -0.18; O 149: 2.65 -0.83 1.83; O 139: 0.44 -0.38 3.30; O 154: -1.47 -3.06 -1.10; In 11: 1.29 -2.27 2.57; O 125: -0.51 3.03 -2.09; O 115: 2.80 2.17 1.58", "O": "atom 86", "is": "the most changed O within 4 Å", "neighbours_(and_how_many_O_each_metal_has)": "Ga at 1.85 Å (4 O), In at 2.05 Å (5 O), Zn at 2.09 Å (5 O)", "from_the_defect_Å": 2.68, "in_the_perfect_film": "Ga at 1.82 Å (4 O), Zn at 2.02 Å (5 O), In at 2.10 Å (6 O)", "moved_from_there_Å": 0.41, "initial-state_shift_in_r²SCAN_eV": 0.3, "of_which_the_change_from_the_perfect_film_eV": 0.65, "absorption_in_the_perfect_film": {"cross-section_in_Mb_at_every_0.5_eV_from_528_eV": {"r²SCAN, whole hole": "0.00 0.00 0.00 0.00 0.00 0.02 0.08 0.18 0.33 0.57 0.84 1.00 0.97 0.92 0.87 0.71 0.55 0.48 0.47 0.52 0.61 0.77 0.88 0.80 0.69 0.61 0.57 0.51 0.46 0.47 0.51 0.47 0.38 0.32 0.30 0.30 0.30 0.30 0.32 0.32 0.32", "r²SCAN, half a hole": "0.00 0.00 0.00 0.00 0.02 0.05 0.11 0.19 0.31 0.50 0.70 0.81 0.94 1.17 1.10 0.81 0.63 0.58 0.57 0.59 0.70 0.91 1.00 0.95 0.85 0.81 0.73 0.63 0.61 0.68 0.67 0.56 0.46 0.41 0.39 0.36 0.35 0.36 0.36 0.35 0.36", "LAK, whole hole": "0.00 0.00 0.00 0.00 0.01 0.03 0.09 0.20 0.37 0.60 0.84 0.96 0.95 0.90 0.84 0.67 0.52 0.46 0.46 0.52 0.61 0.76 0.84 0.75 0.66 0.59 0.55 0.49 0.46 0.46 0.50 0.46 0.38 0.31 0.29 0.29 0.29 0.30 0.32 0.32 0.31"}, "peaks_in_eV_(and_Mb)": {"r²SCAN, whole hole": "533.6 (1.01), 539.0 (0.88), 543.0 (0.51)", "r²SCAN, half a hole": "534.6 (1.19), 539.0 (1.00), 542.7 (0.69)", "LAK, whole hole": "533.6 (0.97), 538.9 (0.84), 543.0 (0.50)"}, "edge_eV": {"r²SCAN, whole hole": 531.76, "r²SCAN, half a hole": 531.77, "LAK, whole hole": 531.67}, "mean_energy_eV": {"r²SCAN, whole hole": 538.51, "r²SCAN, half a hole": 538.82, "LAK, whole hole": 538.48}}, "absorption_with_the_defect": {"cross-section_in_Mb_at_every_0.5_eV_from_528_eV": {"r²SCAN, whole hole": "0.00 0.00 0.00 0.00 0.01 0.07 0.18 0.29 0.46 0.64 0.84 0.92 0.85 0.84 0.86 0.83 0.63 0.48 0.48 0.53 0.58 0.66 0.72 0.70 0.59 0.48 0.42 0.39 0.39 0.39 0.41 0.44 0.46 0.47 0.45 0.44 0.42 0.40 0.41 0.41 0.39", "r²SCAN, half a hole": "0.00 0.00 0.00 0.00 0.02 0.09 0.20 0.34 0.47 0.62 0.74 0.79 0.82 0.97 1.18 1.04 0.70 0.58 0.62 0.64 0.70 0.81 0.88 0.86 0.71 0.60 0.51 0.47 0.47 0.49 0.54 0.55 0.54 0.53 0.53 0.50 0.47 0.47 0.46 0.45 0.43", "LAK, whole hole": "0.00 0.00 0.00 0.00 0.02 0.12 0.21 0.31 0.49 0.66 0.82 0.84 0.82 0.85 0.85 0.79 0.59 0.46 0.47 0.53 0.57 0.64 0.69 0.67 0.56 0.45 0.41 0.37 0.38 0.39 0.41 0.45 0.46 0.47 0.44 0.42 0.39 0.39 0.40 0.39 0.37"}, "peaks_in_eV_(and_Mb)": {"r²SCAN, whole hole": "533.4 (0.92), 535.1 (0.87), 539.1 (0.73), 544.5 (0.47)", "r²SCAN, half a hole": "535.1 (1.19), 539.2 (0.89), 543.3 (0.55)", "LAK, whole hole": "533.3 (0.85), 534.9 (0.85), 539.1 (0.69), 544.4 (0.47)"}, "edge_eV": {"r²SCAN, whole hole": 531.35, "r²SCAN, half a hole": 531.19, "LAK, whole hole": 531.26}, "mean_energy_eV": {"r²SCAN, whole hole": 538.61, "r²SCAN, half a hole": 538.8, "LAK, whole hole": 538.54}}, "change_from_the_perfect_film_eV": {"edge": {"r²SCAN, whole hole": -0.4, "r²SCAN, half a hole": -0.58, "LAK, whole hole": -0.41}, "mean energy": {"r²SCAN, whole hole": 0.1, "r²SCAN, half a hole": -0.03, "LAK, whole hole": 0.06}}, "run_times": ["r²SCAN ground state, with core levels and field gradients, in VASP, 2 runs (167 to 168 atoms): 502 to 905 s each on 16 vCPUs (AMD EPYC, Intel Xeon).", "r²SCAN single point with a core hole, and its absorption at that density, in VASP, 2 runs (167 to 168 atoms): 1,575 to 3,801 s each on 16 vCPUs (Intel Xeon).", "r²SCAN single point with half a core hole, and its absorption at that density, in VASP, 2 runs (167 to 168 atoms): 1,674 to 2,051 s each on 16 vCPUs (Intel Xeon).", "LAK single point with a core hole, and its absorption at that density, in VASP, 2 runs (167 to 168 atoms): 2,352 to 2,697 s each on 16 vCPUs (AMD EPYC).", "LAK ground state, with core levels and field gradients, in VASP, 2 runs (167 to 168 atoms): 606 to 816 s each on 16 vCPUs (AMD EPYC)."]}